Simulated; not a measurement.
{"series": "The ions of ReOₙF3, in the gas", "what_changes": "the number of O ligands, n", "about": "These values are gathered from the members' own records, and the series may have further members that aren't given here. A pair of members is compared in the methods that have both. The methods disagree on it if two put it in opposite orders, each by more than any stated margin, and it's otherwise too close to tell if one is within that margin. Signs are counted likewise. A percentage is null where the mean size is within the margin. Agreement between methods doesn't show that they're right.", "quantities": [{"quantity": "the vertical ionisation energy, in eV", "methods_and_checks": ["Single points in PySCF, in a triple-zeta basis with diffuse functions (quadruple zeta for CCSD(T)), on ωB97X-D3(BJ) structures, with a shared spin–orbit shift and, unless the value is vertical, zero-point energy. A member may never have been made. The check that follows covers only the members that are marked as within it. On 24 measured vertical ionisation energies of transition metals' compounds (d⁰ and d¹⁰ halides and oxides, metallocenes and two carbonyls), ωB97M-V is off by a mean of 0.22 eV (2.3%), which passes the limit of 5% that was set beforehand, as do its trends."], "members": [{"member": "ReF3", "ωB97M-V": 9.12, "PBE0-D3(BJ)": 8.93, "r²SCAN-D4": 8.86, "B2GP-PLYP-D3(BJ)": 9.02, "CCSD(T)": 9.02}, {"member": "ReOF3", "ωB97M-V": 10.52, "PBE0-D3(BJ)": 10.4, "r²SCAN-D4": 10.01, "B2GP-PLYP-D3(BJ)": 10.15, "CCSD(T)": 10.32}, {"member": "ReO2F3", "note": "In the reference determinant of B2GP-PLYP-D3(BJ), ReO2F3⁺ at the neutral's structure is a mixture of spins (⟨S²⟩ is 0.95, against 0.75 for a pure doublet), which makes B2GP-PLYP-D3(BJ) less sure.", "ωB97M-V": 13.54, "PBE0-D3(BJ)": 13.34, "r²SCAN-D4": 13.15, "B2GP-PLYP-D3(BJ)": 14.0, "CCSD(T)": 13.68}], "agreement": {"margin": 0.05, "all methods": {"on_each_member's_sign": {"agree": 3, "disagree": 0}, "on_each_pair's_order": {"agree": 3, "disagree": 0}}, "PBE0-D3(BJ) against ωB97M-V": {"on_each_member's_sign": {"agree": 3, "disagree": 0}, "on_each_pair's_order": {"agree": 3, "disagree": 0}, "mean_difference": -0.17, "mean_absolute_difference_as_percent_of_the_mean_size": 1.5, "mean_absolute_difference_in_changes_between_members_as_percent_of_their_mean_size": 1.8}, "r²SCAN-D4 against ωB97M-V": {"on_each_member's_sign": {"agree": 3, "disagree": 0}, "on_each_pair's_order": {"agree": 3, "disagree": 0}, "mean_difference": -0.387, "mean_absolute_difference_as_percent_of_the_mean_size": 3.5, "mean_absolute_difference_in_changes_between_members_as_percent_of_their_mean_size": 5.7}, "B2GP-PLYP-D3(BJ) against ωB97M-V": {"on_each_member's_sign": {"agree": 3, "disagree": 0}, "on_each_pair's_order": {"agree": 3, "disagree": 0}, "mean_difference": -0.00333, "mean_absolute_difference_as_percent_of_the_mean_size": 2.8, "mean_absolute_difference_in_changes_between_members_as_percent_of_their_mean_size": 18.8}, "CCSD(T) against ωB97M-V": {"on_each_member's_sign": {"agree": 3, "disagree": 0}, "on_each_pair's_order": {"agree": 3, "disagree": 0}, "mean_difference": -0.0533, "mean_absolute_difference_as_percent_of_the_mean_size": 1.3, "mean_absolute_difference_in_changes_between_members_as_percent_of_their_mean_size": 7.7}}}, {"quantity": "the adiabatic ionisation energy, in eV", "methods_and_checks": ["Single points in PySCF, in a triple-zeta basis with diffuse functions (quadruple zeta for CCSD(T)), on ωB97X-D3(BJ) structures, with a shared spin–orbit shift and, unless the value is vertical, zero-point energy. A member may never have been made. Each ion has the lowest form that any start reached. Other isomers weren't searched for, and may lie lower. The check that follows covers only the members that are marked as within it. On 23 measured adiabatic ionisation energies of transition metals' compounds (small oxides, carbonyls, Cp compounds and three monofluorides), ωB97M-V is off by a mean of 0.22 eV (2.9%), which passes the limit of 5% that was set beforehand, as do its trends."], "members": [{"member": "ReF3", "ωB97M-V": 9.02, "PBE0-D3(BJ)": 8.81, "r²SCAN-D4": 8.77, "B2GP-PLYP-D3(BJ)": 8.94, "CCSD(T)": 8.96}, {"member": "ReOF3", "ωB97M-V": 9.75, "PBE0-D3(BJ)": 9.64, "r²SCAN-D4": 9.45, "B2GP-PLYP-D3(BJ)": 9.53, "CCSD(T)": 9.68}, {"member": "ReO2F3", "ωB97M-V": 12.81, "PBE0-D3(BJ)": 12.68, "r²SCAN-D4": 12.53, "B2GP-PLYP-D3(BJ)": 13.03, "CCSD(T)": 13.04}], "agreement": {"margin": 0.05, "all methods": {"on_each_member's_sign": {"agree": 3, "disagree": 0}, "on_each_pair's_order": {"agree": 3, "disagree": 0}}, "PBE0-D3(BJ) against ωB97M-V": {"on_each_member's_sign": {"agree": 3, "disagree": 0}, "on_each_pair's_order": {"agree": 3, "disagree": 0}, "mean_difference": -0.15, "mean_absolute_difference_as_percent_of_the_mean_size": 1.4, "mean_absolute_difference_in_changes_between_members_as_percent_of_their_mean_size": 2.6}, "r²SCAN-D4 against ωB97M-V": {"on_each_member's_sign": {"agree": 3, "disagree": 0}, "on_each_pair's_order": {"agree": 3, "disagree": 0}, "mean_difference": -0.277, "mean_absolute_difference_as_percent_of_the_mean_size": 2.6, "mean_absolute_difference_in_changes_between_members_as_percent_of_their_mean_size": 1.3}, "B2GP-PLYP-D3(BJ) against ωB97M-V": {"on_each_member's_sign": {"agree": 3, "disagree": 0}, "on_each_pair's_order": {"agree": 3, "disagree": 0}, "mean_difference": -0.0267, "mean_absolute_difference_as_percent_of_the_mean_size": 1.6, "mean_absolute_difference_in_changes_between_members_as_percent_of_their_mean_size": 11.6}, "CCSD(T) against ωB97M-V": {"on_each_member's_sign": {"agree": 3, "disagree": 0}, "on_each_pair's_order": {"agree": 3, "disagree": 0}, "mean_difference": 0.0333, "mean_absolute_difference_as_percent_of_the_mean_size": 1.1, "mean_absolute_difference_in_changes_between_members_as_percent_of_their_mean_size": 7.9}}}, {"quantity": "the adiabatic electron affinity, in eV", "methods_and_checks": ["Single points in PySCF, in a triple-zeta basis with diffuse functions (quadruple zeta for CCSD(T)), on ωB97X-D3(BJ) structures, with a shared spin–orbit shift and, unless the value is vertical, zero-point energy. A member may never have been made. Each ion has the lowest form that any start reached. Other isomers weren't searched for, and may lie lower. The check that follows covers only the members that are marked as within it. On 36 measured adiabatic electron affinities of transition metals' compounds (mostly oxides and carbonyls, with only two halides), ωB97M-V is off by a mean of 0.20 eV (9.8%), which passes the limit of 12% that was set beforehand, as do its trends."], "members": [{"member": "ReF3", "ωB97M-V": 1.89, "PBE0-D3(BJ)": 1.83, "r²SCAN-D4": 1.75, "B2GP-PLYP-D3(BJ)": 1.88, "CCSD(T)": 1.97}, {"member": "ReOF3", "ωB97M-V": 3.03, "PBE0-D3(BJ)": 2.81, "r²SCAN-D4": 2.76, "B2GP-PLYP-D3(BJ)": 2.98, "CCSD(T)": 3.11}, {"member": "ReO2F3", "ωB97M-V": 3.21, "PBE0-D3(BJ)": 3.02, "r²SCAN-D4": 2.78, "B2GP-PLYP-D3(BJ)": 2.9, "CCSD(T)": 3.07}], "agreement": {"margin": 0.05, "all methods": {"on_each_member's_sign": {"agree": 3, "disagree": 0}, "on_each_pair's_order": {"agree": 2, "disagree": 1}}, "PBE0-D3(BJ) against ωB97M-V": {"on_each_member's_sign": {"agree": 3, "disagree": 0}, "on_each_pair's_order": {"agree": 3, "disagree": 0}, "mean_difference": -0.157, "mean_absolute_difference_as_percent_of_the_mean_size": 5.8, "mean_absolute_difference_in_changes_between_members_as_percent_of_their_mean_size": 12.1}, "r²SCAN-D4 against ωB97M-V": {"on_each_member's_sign": {"agree": 3, "disagree": 0}, "on_each_pair's_order": {"agree": 2, "disagree": 0, "too_close_to_tell": 1}, "mean_difference": -0.28, "mean_absolute_difference_as_percent_of_the_mean_size": 10.3, "mean_absolute_difference_in_changes_between_members_as_percent_of_their_mean_size": 22.0}, "B2GP-PLYP-D3(BJ) against ωB97M-V": {"on_each_member's_sign": {"agree": 3, "disagree": 0}, "on_each_pair's_order": {"agree": 2, "disagree": 1}, "mean_difference": -0.123, "mean_absolute_difference_as_percent_of_the_mean_size": 4.6, "mean_absolute_difference_in_changes_between_members_as_percent_of_their_mean_size": 22.7}, "CCSD(T) against ωB97M-V": {"on_each_member's_sign": {"agree": 3, "disagree": 0}, "on_each_pair's_order": {"agree": 2, "disagree": 0, "too_close_to_tell": 1}, "mean_difference": 0.00667, "mean_absolute_difference_as_percent_of_the_mean_size": 3.7, "mean_absolute_difference_in_changes_between_members_as_percent_of_their_mean_size": 16.7}}}, {"quantity": "the peak of the total cross section for ionisation by electrons, in Å²", "methods_and_checks": ["The binary-encounter-Bethe (BEB) model, on PySCF's Hartree–Fock orbitals with its threshold moved to DFT's ionisation energy, or on G₀W₀'s levels from ωB97X-D3(BJ). Both have core potentials beyond Ne. On 1 measured peak cross section of a transition metal's compound, BEB on Hartree–Fock's levels is off by 0.30 Å² (2.0%), but that is too few to judge."], "members": [{"member": "ReF3", "BEB on Hartree–Fock's levels": 7.12, "BEB on G₀W₀'s levels": 8.87}, {"member": "ReOF3", "BEB on Hartree–Fock's levels": 7.63, "BEB on G₀W₀'s levels": 9.43}, {"member": "ReO2F3", "BEB on Hartree–Fock's levels": 8.33, "BEB on G₀W₀'s levels": 10.3}], "agreement": {"BEB on G₀W₀'s levels against BEB on Hartree–Fock's levels": {"on_each_member's_sign": {"agree": 3, "disagree": 0}, "on_each_pair's_order": {"agree": 3, "disagree": 0}, "mean_difference": 1.84, "mean_absolute_difference_as_percent_of_the_mean_size": 23.9, "mean_absolute_difference_in_changes_between_members_as_percent_of_their_mean_size": 18.2}}}, {"quantity": "the mean static electronic polarisability, in Å³", "methods_and_checks": ["ωB97M-V without its VV10 term, in PySCF, with all electrons in x2c-TZVPPall and diffuse functions. The polarisability is the electronic part alone, from the dipole in small static fields. The check that follows covers only the members that are marked as within it. On 16 measured polarisabilities (of hydrides, halides, three metallocenes and OsO4), ωB97M-V is off by a mean of 0.31 Å³ (3.6%), which passes the limit of 6% that was set beforehand, as do its trends."], "members": [{"member": "ReF3", "ωB97M-V": 6.1}, {"member": "ReOF3", "ωB97M-V": 6.11}, {"member": "ReO2F3", "ωB97M-V": 6.87}]}]}